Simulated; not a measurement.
{"formula": "KNa3Au2Bi2", "space_group": "Pm", "property": "Mössbauer parameters", "of": {"nucleus": "197Au"}, "method": {"name": "r²SCAN+rVV10", "program": "dft", "known_error": "Those of linear gold(I) were 11 to 38% too small, and those of square-planar gold(III) up to 1.9 mm/s off, most of all where the measured one is near zero."}, "notes": ["Spin–orbit coupling is left out, which can move the gradients at and beside Au and Bi. In our tests it moved some heavy elements' by next to nothing, and Bi's in Bi₂Se₃ by over half.", "The line was fitted to shifts from −1.47 to +2.45 mm/s, so one outside that range may be further off.", "The remaining notes are on the crystal's structure and ground state.", "The ground state's two gaps alone don't show whether spin–orbit coupling has inverted the bands.", "Without spin–orbit coupling, the gap in r²SCAN+rVV10 of a compound of Pb, Bi or Po can be far wider than the real one, as it is in PbTe and Bi₂Te₃.", "With spin–orbit coupling a gap in r²SCAN+rVV10 is usually too narrow, unless the bands are inverted, so it needn't be nearer the real one than the gap without."], "structure": {"cell": {"a": 5.933, "b": 5.928, "c": 6.576, "beta": 103.38}, "sites": [["K", "1a", 0, 0, 0], ["Na", "1a", 0.3826, 0, 0.6667], ["Na", "1b", 0.0639, 0.5, 0.3009], ["Na", "1b", 0.6841, 0.5, 0.6203], ["Au", "2c", 0.5425, 0.2527, 0.1533], ["Bi", "1a", 0.8249, 0, 0.4637], ["Bi", "1b", 0.2512, 0.5, 0.8425]], "relaxed_in": "r²SCAN+rVV10", "starting_structure": "a calculated one from the Open Quantum Materials Database"}, "values": {"sites": {"Au": {"isomer_shift_mm_per_s": null, "quadrupole_splitting_mm_per_s": -4.08, "Vzz_1e21_V_per_m2": -36.3, "asymmetry": 0.6, "Vzz_axis": "towards a neighbouring Bi"}}}, "ground_state": {"method": "r²SCAN+rVV10", "program": "dft", "energy_above_hull_meV_per_atom": 18, "magnetic_order": "none"}, "notes_on_the_results": {"notes": ["The parameters are for atoms at rest. Velocities are for the γ ray of 77.3 keV. The splitting has the sign of eQVzz, for the ground level's tabulated quadrupole moment Q of +547 mb (Stone, IAEA, INDC(NDS)-0833, 2021).", "At Au the isomer shift comes out as +2.78 mm/s.", "By Löwdin's projections in the DFT code, Au's d orbitals hold 9.79 electrons, and dxy + dx²−y² − (dxz + dyz)/2 − dz² is +0.11, with z along the axis of Vzz. These counts move charge from anions to cations, so they compare only between sites with like neighbours, and to about 0.03 electron. A positive imbalance makes Vzz more positive, but uneven p orbitals, which aren't counted, often outweigh it.", "The isomer shift is against a source in Pt, from the density at the nucleus by a straight line that is fitted to the measured shifts of 12 sites. It misses those by nearly a fifth of their range, so the shift isn't given as a value."]}, "run_times": {"this_property": ["r²SCAN+rVV10 single point with electric field gradients (8 atoms, 168 k-points): 50 s on 4 vCPUs (Intel Xeon).", "r²SCAN+rVV10 single point (8 atoms, 168 k-points): 57 s on 4 vCPUs (Intel Xeon).", "Together these used 7.1 vCPU-minutes."]}}